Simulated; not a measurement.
{"material": "Rh(001) on La₂SiO₅(100) (X1 oxyorthosilicate structure)", "family": "metal films on oxides and halides", "design": {"metal": "Rh(001)", "substrate": "La2SiO5(100)"}, "interface": "Rh(001) on La₂SiO₅(100) (X1 oxyorthosilicate structure)", "metal_structure": "fcc", "model": "A clean film on a clean face, at 0 K. It is strained to a common cell with at least six of its atoms to a layer, and never to a smaller one or a multiple of that, even where the two lattices match, so it usually meets the face at many different sites. The work of adhesion is the work to part them, or twice the metal's surface energy if that is less. The contact angle follows from it by the Young–Dupré equation.", "method": "r²SCAN+rVV10 with PAW at 450 eV, in the DFT code. The learned potential PET-MAD searched for the face's reconstruction and the film's placing, and DFT relaxed the lowest that it found, with the ceramic's lower half held and the film's outer layers rigid. There is no dipole correction. Each material's crystal and surface energy, and an insulator's band edges, were calculated once beforehand, and aren't among this design's timed runs.", "check_against_measurements": {"summary": "The work of adhesion was compared with published wetting, mostly read at second hand (Harding 1970, Ogino 1973, Li 1992, Gladkikh 2015, and others). Nearly all is of liquid drops, whose works were divided by 0.78, the median ratio of the liquids' measured tensions to the calculated surface energies. On 46 pairs, changes were 0.73 J/m² off, against 0.84 for predicting none, but changes of substrate alone were no better than predicting none, and Fe, Co and Ni on silica came out about 1 J/m² too low. So the least change is supported only for a change of metal. A single contact angle, fitted to all pairs, does better, at 0.60. Pairs that reacted in the laboratory were left out, though some are allowed here, such as Ti on MgO. The angle was not scored, and the height and the barrier are unchecked. Three pairs that were found later, on Y₂O₃ and BaTiO₃, were missed by 0.4 to 0.6 J/m², and leave those figures nearly as they are. Only 16 of the listed crystals were compared, so the rest are unchecked, as are films of Sb, Bi and compounds.", "properties": {"work of adhesion": {"bar": "missed, with an error in a change of 0.73 J/m² where at most 0.45 was allowed, and 73% of signs right where 80% were needed", "least_change_taken_as_resolved": "0.8 J/m²"}}, "failed": {"a work of adhesion's change between two substrates": "an error in a change of 0.68 J/m², against a bar of 0.45 and 0.60 for predicting no change"}}, "known_limit": "The work to part is the strained film's, while the metal's surface energy is the unstrained one. The contact angle, the cap on the work of adhesion and any interface energy therefore mix the two, and may be biased where the strain changes the film's area by over 5%, as it does in this cell. The size of that bias wasn't calculated.", "warnings": ["To fit the cell, the film is strained by over 7% in one direction, far more than a thick film would hold. The work to part is that strained film's, while the metal's surface energy, which sets the contact angle and caps the work of adhesion, is the unstrained one."], "work_of_adhesion_J_per_m2": 1.52, "work_to_part_J_per_m2": 1.52, "work_to_part_before_sides_relax_J_per_m2": 1.98, "work_to_part_by_PET_MAD_J_per_m2": 1.14, "given_back_as_sides_relax_J_per_m2": {"film": 0.19, "ceramic": 0.27}, "contact_angle_degrees": 120, "metal_surface_energy_J_per_m2": 3.08, "ceramic_surface_energy_mean_of_both_faces_J_per_m2": 1.08, "first_layer_above_highest_ceramic_atom_angstrom": 2.28, "first_layer_to_nearest_ceramic_atom": {"Rh–O": {"least_angstrom": 2.13, "mean_angstrom": 2.8, "film_atoms": 8, "film_atoms_near_the_least": 4, "near_means_within_angstrom": 0.35}, "Rh–La": {"least_angstrom": 2.85, "mean_angstrom": 3.24, "film_atoms": 8, "film_atoms_near_the_least": 3, "near_means_within_angstrom": 0.35}, "Rh–Si": {"least_angstrom": 3.19, "mean_angstrom": 3.65, "film_atoms": 8, "film_atoms_near_the_least": 4, "near_means_within_angstrom": 0.35}}, "in_the_top_angstrom_of_a_cell_of_the_bare_face": "6 O, 2 La and 2 Si", "area_angstrom2": 52.5, "film_principal_strains": [-0.015, -0.0719], "angle_as_laid_between_film_shortest_in_plane_bond_and_face_shortest_repeat_degrees": 46.7, "k_mesh": [4, 4, 1], "electron_barrier_with_HSE06_edges_eV": 2.96, "ceramic_HSE06_gap_on_its_mesh_eV": 6.28, "barrier_range_over_the_middle_atoms_eV": 0.63, "barrier_definition": "The bulk's HSE06 conduction edge, lined up on the electrostatic potential at the slab's middle atoms, less the slab's r²SCAN+rVV10 Fermi level. The range is the span of those atoms' line-ups. That span is between single sites of a thin, relaxed slab, and isn't the mean's error. In 173 test designs the innermost atoms alone moved the mean by at most about 0.25 eV.", "bulk_HSE06_and_r2SCAN_edges_seconds_on_16_CPUs": 377, "crystals": ["La₂SiO₅ is indexed in P21/c, with a = 9.288 Å, b = 7.463 Å, c = 7.031 Å, β = 108.5°, as DFT relaxed it. It started from the Materials Project's entry mp-5152, which PET-MAD relaxed first."], "structure_relaxed_by_PET_MAD": {"cell_angstrom": [[0.0, 7.031, 0.0], [-7.463, 0.0, 0.0], [0.0, 0.0, 26.132]], "elements": ["O", "O", "La", "La", "O", "O", "Si", "Si", "O", "O", "O", "O", "O", "O", "La", "La", "La", "La", "O", "O", "O", "O", "O", "O", "Si", "Si", "O", "O", "La", "La", "O", "O", "Rh", "Rh", "Rh", "Rh", "Rh", "Rh", "Rh", "Rh", "Rh", "Rh", "Rh", "Rh", "Rh", "Rh", "Rh", "Rh", "Rh", "Rh", "Rh", "Rh", "Rh", "Rh", "Rh", "Rh", "Rh", "Rh", "Rh", "Rh", "Rh", "Rh", "Rh", "Rh"], "positions_angstrom": [[-2.059, 3.376, 5.5], [-1.668, 6.892, 5.501], [-4.406, 3.272, 5.561], [-6.784, 6.788, 5.561], [-4.18, 5.598, 5.518], [-7.01, 2.082, 5.517], [-0.591, 3.194, 6.141], [-3.137, 6.709, 6.142], [-4.153, 1.001, 6.192], [-7.038, 4.517, 6.192], [-0.87, 2.943, 7.774], [-2.858, 6.459, 7.774], [-6.56, 6.822, 7.823], [-4.633, 3.306, 7.822], [-4.654, 0.99, 8.697], [-6.54, 4.506, 8.697], [-0.958, 0.754, 8.982], [-2.776, 4.274, 8.98], [-2.826, 1.934, 9.792], [-0.9, 5.434, 9.802], [-4.681, 5.823, 9.989], [-6.489, 2.284, 9.995], [-0.543, 0.778, 11.417], [-3.26, 4.264, 11.426], [-4.299, 5.542, 11.581], [-6.876, 1.978, 11.584], [-0.287, 3.184, 12.261], [-3.297, 6.685, 12.207], [-0.752, 5.526, 12.198], [-2.932, 2.026, 12.175], [-5.703, 5.336, 12.362], [-5.496, 1.592, 12.342], [-7.229, 10.308, 14.569], [-5.694, 8.153, 14.446], [-11.793, 10.386, 14.793], [-9.547, 8.968, 14.861], [-7.985, 6.871, 14.842], [-5.724, 12.562, 14.5], [-10.828, 6.774, 14.435], [-9.521, 11.658, 14.758], [-7.839, 12.036, 16.683], [-5.92, 10.385, 16.797], [-11.604, 12.244, 16.648], [-9.822, 10.384, 16.911], [-7.822, 8.718, 16.753], [-6.086, 6.869, 16.7], [-11.612, 8.508, 16.605], [-9.665, 6.867, 16.789], [-7.862, 10.387, 18.738], [-5.996, 8.629, 18.738], [-11.593, 10.387, 18.738], [-9.727, 8.629, 18.738], [-7.862, 6.871, 18.738], [-5.996, 12.145, 18.738], [-11.593, 6.871, 18.738], [-9.727, 12.145, 18.738], [-7.862, 12.145, 20.632], [-5.996, 10.387, 20.632], [-11.593, 12.145, 20.632], [-9.727, 10.387, 20.632], [-7.862, 8.629, 20.632], [-5.996, 6.871, 20.632], [-11.593, 8.629, 20.632], [-9.727, 6.871, 20.632]]}, "structure_relaxed_by_DFT": {"cell_angstrom": [[0.0, 7.031, 0.0], [-7.463, 0.0, 0.0], [0.0, 0.0, 26.132]], "elements": ["O", "O", "La", "La", "O", "O", "Si", "Si", "O", "O", "O", "O", "O", "O", "La", "La", "La", "La", "O", "O", "O", "O", "O", "O", "Si", "Si", "O", "O", "La", "La", "O", "O", "Rh", "Rh", "Rh", "Rh", "Rh", "Rh", "Rh", "Rh", "Rh", "Rh", "Rh", "Rh", "Rh", "Rh", "Rh", "Rh", "Rh", "Rh", "Rh", "Rh", "Rh", "Rh", "Rh", "Rh", "Rh", "Rh", "Rh", "Rh", "Rh", "Rh", "Rh", "Rh"], "positions_angstrom": [[-2.059, 3.376, 5.5], [-1.668, 6.892, 5.501], [-4.406, 3.272, 5.561], [-6.784, 6.788, 5.561], [-4.18, 5.598, 5.518], [-7.01, 2.082, 5.517], [-0.591, 3.194, 6.141], [-3.137, 6.709, 6.142], [-4.153, 1.001, 6.192], [-7.038, 4.517, 6.192], [-0.87, 2.943, 7.774], [-2.858, 6.459, 7.774], [-6.56, 6.822, 7.823], [-4.633, 3.306, 7.822], [-4.654, 0.99, 8.697], [-6.54, 4.506, 8.697], [-0.958, 0.742, 8.942], [-2.776, 4.262, 8.943], [-2.825, 1.938, 9.78], [-0.901, 5.436, 9.801], [-4.695, 5.821, 9.975], [-6.498, 2.296, 9.978], [-0.547, 0.774, 11.396], [-3.264, 4.258, 11.409], [-4.313, 5.526, 11.555], [-6.878, 1.972, 11.556], [-0.282, 3.162, 12.28], [-3.322, 6.672, 12.204], [-0.792, 5.513, 12.168], [-2.883, 2.016, 12.14], [-5.713, 5.317, 12.352], [-5.489, 1.59, 12.305], [-7.242, 10.265, 14.557], [-5.647, 8.144, 14.371], [-11.789, 10.363, 14.772], [-9.562, 8.93, 14.873], [-7.935, 6.869, 14.822], [-5.722, 12.51, 14.483], [-10.85, 6.744, 14.392], [-9.526, 11.666, 14.768], [-7.81, 12.073, 16.688], [-5.931, 10.393, 16.782], [-11.582, 12.206, 16.668], [-9.769, 10.386, 16.9], [-7.8, 8.702, 16.749], [-6.023, 6.877, 16.69], [-11.602, 8.562, 16.629], [-9.675, 6.874, 16.732], [-7.85, 10.393, 18.724], [-5.984, 8.636, 18.724], [-11.581, 10.393, 18.724], [-9.716, 8.636, 18.724], [-7.85, 6.878, 18.724], [-5.984, 12.151, 18.724], [-11.581, 6.878, 18.724], [-9.716, 12.151, 18.724], [-7.85, 12.151, 20.618], [-5.984, 10.393, 20.618], [-11.581, 12.151, 20.618], [-9.716, 10.393, 20.618], [-7.85, 8.636, 20.618], [-5.984, 6.878, 20.618], [-11.581, 8.636, 20.618], [-9.716, 6.878, 20.618]]}, "run_times": ["search of a film's placings with PET-MAD (64 atoms): 43 s on 16 vCPUs (Intel Xeon).", "r²SCAN+rVV10 relaxation of a slab, 5 runs (32 to 64 atoms): 26 to 513 s each on 16 vCPUs (AMD EPYC, Intel Xeon).", "r²SCAN+rVV10 levels of a slab (64 atoms): 44 s on 16 vCPUs (AMD EPYC)."]}